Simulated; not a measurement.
{"formula": "Ba4AuZn3", "space_group": "Pmm2", "property": "relaxed structure and formation energy", "method": {"name": "r²SCAN", "program": "dft", "known_error": "On alloys and other crystals with few anions or none in our tests, it missed measured formation enthalpies by 0.05 eV per atom and volumes by 1.5% on average. Its competing phases and elements may have used any of our builds. Put on one zero, their energies agreed within 0.13 meV per atom in nine of ten, but about one magnetic run in fifty ended in another state."}, "notes": ["The values with spin–orbit coupling rest on a further run, with no atom moved. All the others leave it out.", "The hull is built from a list of measured and predicted phases of these elements, in the same method. Most of those were relaxed by a learned potential and then loosely by DFT, which in a few left the potential's cell as it was.", "In our tests the cohesive energies of 22 transition metals missed by 0.4 eV per atom on average, and a compound carries its elements' errors in proportion.", "The states at the Fermi level are averaged over about 0.1 eV.", "A label such as Ba1 counts that element's sites, in the structure's order.", "The formation energy is relative to bcc Ba, fcc Au and hcp Zn.", "Our list of phases has no other structure of this formula, so none was compared."], "structure": {"cell": {"a": 5.11, "b": 4.645, "c": 11.686}, "sites": [["Ba", "1a", 0, 0, 0], ["Ba", "1b", 0, 0.5, 0.2928], ["Ba", "1c", 0.5, 0, 0.5042], ["Ba", "1d", 0.5, 0.5, 0.7951], ["Au", "1a", 0, 0, 0.7074], ["Zn", "1b", 0, 0.5, 0.5966], ["Zn", "1c", 0.5, 0, 0.1932], ["Zn", "1d", 0.5, 0.5, 0.1008]], "relaxed_in": "r²SCAN", "before_relaxation": {"source": "a calculated one from the Alexandria database", "space_group": "Pmm2", "cell": {"a": 4.798, "b": 4.874, "c": 12.226}, "sites": [["Ba", "1a", 0, 0, 0], ["Ba", "1b", 0, 0.5, 0.2891], ["Ba", "1c", 0.5, 0, 0.5082], ["Ba", "1d", 0.5, 0.5, 0.7886], ["Au", "1a", 0, 0, 0.7054], ["Zn", "1b", 0, 0.5, 0.59], ["Zn", "1c", 0.5, 0, 0.1996], ["Zn", "1d", 0.5, 0.5, 0.0895]]}}, "values": {"formation_energy_eV_per_atom": -0.323, "energy_above_hull_meV_per_atom": 22, "cohesive_energy_eV_per_atom": 2.32, "band_gap_eV": 0.0, "states_at_fermi_level_per_eV_per_atom": 0.9, "unenhanced_sommerfeld_coefficient_mJ_per_K2_per_mol_of_atoms": 2.13, "density_g_per_cm3": 5.64, "volume_Å3_per_atom": 34.68, "magnetic_order": "none", "formation_energy_with_spin_orbit_eV_per_atom": -0.326, "band_gap_with_spin_orbit_eV": 0.0, "states_at_fermi_level_with_spin_orbit_per_eV_per_atom": 0.89, "dimensions_of_bonding": 3, "is_polar": true, "nearest_neighbours_Å": {"Zn–Zn": 2.56, "Au–Zn": 2.66, "Ba–Zn": 3.4, "Ba–Au": 3.42}, "neighbours": {"Ba1": "6 Zn (2 at 3.41 and 4 at 3.65 Å), 1 Au at 3.42 Å and 6 Ba (2 at 4.14 and 4 at 4.20 Å)", "Ba2": "7 Zn (2 at 3.40, 1 at 3.55 and 4 at 3.64 Å) and 6 Ba (2 at 4.14 and 4 at 4.25 Å)", "Ba3": "2 Au at 3.49 Å, 5 Zn (4 at 3.62 and 1 at 3.63 Å) and 6 Ba (2 at 4.12 and 4 at 4.25 Å)", "Ba4": "3 Zn (2 at 3.45 and 1 at 3.57 Å), 4 Au at 3.60 Å and 6 Ba (2 at 4.12 and 4 at 4.20 Å)", "Au": "2 Zn at 2.66 Å (122° apart) and 7 Ba (1 at 3.42, 2 at 3.49 and 4 at 3.60 Å)", "Zn1": "2 Au at 2.66 Å (122° apart) and 7 Ba (2 at 3.45, 1 at 3.55 and 4 at 3.62 Å)", "Zn2 and Zn3": "2 Zn at 2.56 Å (130° apart) and 7 Ba at 3.40 to 3.65 Å"}, "lowest_mixture_of_other_formulas": [{"formula": "Ba2Zn3", "space_group": "Immm", "share_of_atoms": 0.625, "formation_energy_eV_per_atom": -0.215, "structure_is_from": "Alexandria"}, {"formula": "Ba2Au", "space_group": "Fd-3m", "share_of_atoms": 0.375, "formation_energy_eV_per_atom": -0.562, "structure_is_from": "Alexandria"}], "energy_above_that_mixture_meV_per_atom": 22}, "notes_on_the_results": {"notes": ["DFT reaches this structure both by itself and after a learned potential has taken the relaxation's first steps. No distortion of lower symmetry was looked for, except any that an order of spins or orbitals brings, so the crystal may be unstable against one.", "No lower state came from starting with parallel or opposed spins."]}, "run_times": {"relaxation_and_ground_state": ["The learned potential PET-MAD, first guess at the structure, which DFT may not use (8 atoms): 10 s on 4 vCPUs (AMD EPYC).", "r²SCAN single point, 12 runs (8 atoms): from 16 s (120 k-points, light settings) to 72 s (120 k-points, spin-polarised, light settings) on 4 vCPUs (AMD EPYC), summing to 10 min.", "r²SCAN relaxation, 6 runs (8 atoms): from 8 s (128 k-points, 2 steps) to 40 s (128 k-points, 16 steps) on 16 vCPUs (AMD EPYC), summing to 2.3 min.", "r²SCAN single point with band energies (8 atoms, 168 k-points, bands at 158 k-points): 15 s on 16 vCPUs (AMD EPYC).", "r²SCAN single point with density of states (8 atoms, 108 k-points, 864-point k-mesh for the density of states): 17 s on 16 vCPUs (AMD EPYC).", "r²SCAN+SOC single point with density of states (8 atoms, 108 k-points, 864-point k-mesh for the density of states): 72 s on 16 vCPUs (AMD EPYC).", "Together these used 1.8 vCPU-hours."]}}